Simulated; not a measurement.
{"formula": "RbScF4", "space_group": "Cmcm", "property": "effective masses", "method": {"name": "r²SCAN without spin–orbit coupling or phonons, as the bare bands' conductivity masses, averaged over each edge's carriers at 300 K", "program": "The DFT code and BoltzTraP2 26.3.1"}, "notes": ["A carrier's mass is the harmonic mean over directions.", "The distance to the next band is the least at one k-point, among the states within 0.1 eV of the edge.", "Values are capped at 50 mₑ. A heavier mass is only rough, and the interpolation's noise can make it far too light.", "The remaining notes are on the crystal's structure and ground state.", "The gap of a halide in r²SCAN is typically 25 to 35% too narrow, by our tests."], "caution": "Some of these results are doubtful; see the notes after them.", "values": {"electron_mass_mₑ": 4.3, "electron_masses_by_direction_mₑ": {"along a": 1.6, "along c": 22, "along b": "over 50"}, "electron_density_of_states_mass_mₑ": 7.0, "effective_density_of_conduction_states_at_300_K_per_cm3": 4.6e+20, "conduction_bottom_at": "Γ", "distance_to_the_next_conduction_band_eV": 0.0, "hole_mass_mₑ": 5.2, "hole_masses_by_direction_mₑ": {"along c": 3.3, "along b": 4.4, "along a": 19}, "hole_density_of_states_mass_mₑ": 5.7, "effective_density_of_valence_states_at_300_K_per_cm3": 3.4e+20, "valence_top_at": "Γ", "distance_to_the_next_valence_band_eV": 0.09}, "structure": {"cell": {"a": 4.12, "b": 16.328, "c": 6.301}, "sites": [["Rb", "4c", 0, 0.3239, 0.25], ["Sc", "4c", 0, 0.0824, 0.25], ["F", "4a", 0, 0, 0], ["F", "4c", 0, 0.5754, 0.25], ["F", "8f", 0, 0.1691, 0.0362]], "relaxed_in": "r²SCAN", "starting_structure": "a calculated one from the Alexandria database"}, "ground_state": {"method": "r²SCAN", "program": "dft", "energy_above_hull_meV_per_atom": 19, "magnetic_order": "none"}, "notes_on_the_results": {"notes": ["Electrons, whose edge lies at Γ: 1.55 mₑ along a, 21.5 along c and 150 along b, with a harmonic mean of 4.29. Their density-of-states mass, with all bands and valleys, is 6.98 mₑ. At the edge's own wavevector, the next band lies 0.08 eV higher. Among the states within 0.1 eV of the edge, that vertical distance falls to zero.", "The remaining notes are on the crystal's structure and ground state.", "Another structure of this formula, one from the Materials Project in space group Cmcm too but with its atoms arranged differently, lies 11 meV per atom below the crystal."], "on_the_method": {"known_error": "We have no test on bands as narrow as its electrons' and holes', whose masses depend strongly on the functional, and whose real carriers often hop as small polarons."}}, "run_times": {"this_property": ["r²SCAN single point with band energies (12 atoms, 48 k-points, bands at 51 k-points): 11 s on 4 vCPUs (Intel Xeon).", "r²SCAN single point with band energies, 4 runs (12 atoms, 48 k-points): from 7 s (bands at 251 k-points) to 29 s (bands at 320 k-points) on 16 vCPUs (Intel Xeon), summing to 64 s.", "BoltzTraP2, band interpolation and Boltzmann transport (12 atoms, 11 bands, 532 irreducible k-points): 5 s on 4 vCPUs (AMD EPYC).", "Together these used 18 vCPU-minutes."]}}